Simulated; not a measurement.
{"fragment": "Si", "formula": "Si", "covered_by": "Si*, 12 in the cell, or 7.6 a nm²", "face": "IrSi(011)", "about": "Part of a network of reactions for the thermal atomic layer deposition of IrSi on itself. The slab was cut from the crystal at rev-vdW-DF2's lattice (a = 5.556, b = 3.295, c = 6.265 Å), and is 7.4 Å thick, with its lowest 50% of atoms held and Si outermost. In rev-vdW-DF2 it had the lowest surface energy, by only 1 to 3%, of 38 endings of 9 low-index faces that aren't polar, each in its smallest cell, at chemical potentials midway between those of the film's equilibria with its two neighbouring solids. In rev-vdW-DF2's tests of this slab with Cl, CO and an adatom, a finer k-mesh than the energies' moved an energy of adsorption by up to 0.03 eV (1.6%), and more held layers by 0.07 eV (4.1%), where the percentages are of those energies' mean size.", "method": "Plane-wave PAW DFT in our DFT code. rev-vdW-DF2 made the structures and vibrations, from starts that learned potentials proposed, and r²SCAN+rVV10, optB88-vdW and RPBE are single points on those structures. optB88-vdW is close kin to rev-vdW-DF2, so their agreement shows little. RPBE has no dispersion, so it binds large fragments too weakly, to the slab and to each other. A star marks what is adsorbed. Energies are electronic, with no zero-point energy unless they say so. PET-MAD ran with D3 dispersion. The slab is Ir48Si48, with its lowest 48 atoms held, in a cell of 1.57 nm² by 22.5 Å, with a dipole correction. Its k-mesh is 2×2 shifted for structures and 2×2 shifted for energies, which are extrapolated from a Gaussian smearing of 0.2 eV. Each energy had a search for lower electronic states. rev-vdW-DF2's also tested for a magnet, and the other methods have spin only where it found one. In a bond or a structure the slab's atoms are marked (s) and the layer's (l), and z is from the slab's highest atom under the layer alone. Atoms count as bonded within 1.22 times the sum of their covalent radii plus 0.1 Å, and hollows of different stacking aren't told apart. Wavenumbers are with the slab held still, so by the reduced mass the stretch of a bond to one of its atoms is too low, by up to about half where that atom is much the lighter. The layer is held still too, so the stretch of a heavy atom's bond to one of its light atoms can be several times too low. The layer serves as the surface. Its atoms stay near their places in the lowest arrangement found in which all touch the slab, and none of the slab's moves by over about 1.8 Å. Each energy is taken against that layer alone. Whatever the equation names is added to the whole layer. Whether such a layer would form, or last at a process's temperature, isn't tested here.", "the_layer_alone_in_rev-vdW-DF2": {"copies_by_their_bonds": {"Si to 2 Ir and 1 Si": 8, "Si to 2 Ir": 4}, "contacts_of_bonding_length_between_copies": {"Si–Si": 12}}, "known_errors": ["Against 9 binding energies of H, O and small molecules on Ru, Rh and Ir, derived from measurements, the mean absolute error was 0.33 eV (29% of the mean size) in rev-vdW-DF2, 0.49 (43%) in r²SCAN+rVV10, 0.33 (29%) in optB88-vdW and 0.29 (25%) in RPBE. In rev-vdW-DF2, all of them were too strong. RPBE's error is mostly that of NH₃ and two alkanes, which it binds too weakly or not at all. In rev-vdW-DF2, 7 differences between them of over 0.2 eV (0.61 on average) were 25% off, and 100% had the right sign. So rev-vdW-DF2 missed our pass mark (0.2 eV and 25%, with differences under 50% off and 85% right in sign). Trends between faces are barely tested. No measured case had a halogen, a precursor or a large ligand, or was on Mo or a compound.", "No measured case had B, Si, P, a bare cluster or a C–C scission, and the error in an energy of formation grows with each atom.", "That check is of clean faces. Among spectators only two values were checked, water's binding among O on Ru and CO's barrier to burning among O on Rh (with 0.44 of a layer, against the measured 0.5), and the mean absolute error was 0.18 eV (20% of the mean size) in rev-vdW-DF2, 0.33 (37%) in r²SCAN+rVV10, 0.18 (21%) in optB88-vdW and 0.27 (30%) in RPBE. These are too few for a pass.", "A lower arrangement may exist. A fragment that is no step's reactant has seldom had such a start.", "Of 161 random states and tops on covered faces, a search twice as long from another seed found one lower by over 0.1 eV for 29 (18%), by 1.12 eV at most, and only a higher one for 25. It found one for 1 of the 2 that had none.", "In 14 random cases with no spin in the narrower cells, VASP's r²SCAN+rVV10 gave the saddles' heights over their two ends within 0.008 eV of this program's on average (1.0% of their mean size), and 0.04 eV at worst."], "search": "The learned potential PET-MAD relaxed 32 starts. Another learned potential relaxed the lowest again, with more starts. DFT relaxed 2 of the proposed structures.", "reaction": "SiH4(g) → Si* + 2 H2(g)", "its_energy_eV": {"covered": {"rev-vdW-DF2": -0.43, "r²SCAN+rVV10": -0.51, "optB88-vdW": -0.35, "RPBE": -0.2, "range": "0.31 eV, 83% of their mean size (0.16 eV without RPBE)", "signs": "agree"}, "clean": {"rev-vdW-DF2": -0.73, "r²SCAN+rVV10": -0.67, "optB88-vdW": -0.59, "RPBE": -0.52}}, "rise_from_the_clean_face_eV": {"rev-vdW-DF2": 0.3, "r²SCAN+rVV10": 0.16, "optB88-vdW": 0.24, "RPBE": 0.31, "range": "0.15 eV, 59% of their mean size (0.14 eV without RPBE)", "signs": "agree"}, "in_rev-vdW-DF2": {"bonded": "Si to 3 Si", "bonded_on_the_clean_face": "Si to 3 Ir and 2 Si", "bonds_to_the_slab_Å": {"Si1–Si(l)": [2.37, 2.37], "Si1–Si(s)": [2.45]}, "bader_charge_e": 0.22, "work_function_eV": {"the_layer_alone": 4.72, "with_it": 4.82}, "wavenumbers_cm-1": "198 278 301", "structure_Å": "Si1 0.00 0.00 2.26; Si(s) 0.90 -0.57 0.05; Si(l) -0.06 1.96 0.94; Si(l) -1.86 -0.75 1.00"}, "run_times": ["a search for a fragment's layers with the learned potential PET-MAD (132 atoms): 5,184 s on 16 vCPUs (AMD EPYC).", "anneals by molecular dynamics, and relaxations with a learned potential, and not DFT (108 atoms): 85 s on one shared H100.", "relaxations with a learned potential, and not DFT, 2 runs (108 to 109 atoms): 2 s each on one shared H100.", "rev-vdW-DF2 relaxation of a slab in our DFT code, 7 runs (108 to 109 atoms): 103 to 236 s each on 16 vCPUs (AMD EPYC, Intel Xeon).", "rev-vdW-DF2 single point on a slab in our DFT code, with a search for lower electronic states, 4 runs (108 to 109 atoms): 89 to 355 s each on 16 vCPUs (AMD EPYC, Intel Xeon).", "a search for a fragment's poses with the learned potential PET-MAD (109 atoms): 89 s on 16 vCPUs (AMD EPYC).", "r²SCAN+rVV10 single point on a slab in our DFT code, with a search for lower electronic states, 2 runs (108 to 109 atoms): 163 to 290 s each on 16 vCPUs (AMD EPYC, Intel Xeon).", "optB88-vdW single point on a slab in our DFT code, with a search for lower electronic states, 2 runs (108 to 109 atoms): 39 to 50 s each on 16 vCPUs (AMD EPYC).", "RPBE single point on a slab in our DFT code, with a search for lower electronic states, 2 runs (108 to 109 atoms): 28 to 36 s each on 16 vCPUs (AMD EPYC).", "rev-vdW-DF2 force constants of an adsorbate by finite differences in our DFT code (109 atoms): 99 s on 16 vCPUs (AMD EPYC)."]}